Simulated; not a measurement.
{"formula": "CdZnSe2", "space_group": "Pnma", "property": "electric field gradients and quadrupole couplings", "method": {"name": "r²SCAN+rVV10", "program": "dft", "known_error": "In our tests on 74 crystals, 83 quadrupole couplings of various elements lay typically 10% from the measured ones, and within 25% four times in five, though small ones can be far off."}, "notes": ["The gradients are for atoms at rest. Vzz is the tensor's principal value of largest size. A coupling is the size of eQVzz/h, for the isotope's tabulated quadrupole moment Q (Stone, IAEA, INDC(NDS)-0833, 2021). A site's number counts its element's sites in the structure's order.", "The remaining notes are on the crystal's structure and ground state.", "The gap in r²SCAN+rVV10 is typically 20 to 30% too narrow, by our tests."], "values": {"sites": {"Cd": {"Vzz_1e21_V_per_m2": 14.4, "asymmetry": 0.45}, "Zn": {"Vzz_1e21_V_per_m2": -1.02, "asymmetry": 0.62, "Vzz_axis": "towards a neighbouring Se", "isotope": "67Zn", "quadrupole_coupling_size_MHz": 3.0, "highest_NQR_line_MHz": 0.846}, "Se1": {"Vzz_1e21_V_per_m2": -4.3, "asymmetry": 0.42}, "Se2": {"Vzz_1e21_V_per_m2": -5.69, "asymmetry": 0.53}}}, "structure": {"cell": {"a": 6.739, "b": 3.949, "c": 14.593}, "sites": [["Cd", "4c", 0.1737, 0.25, 0.0909], ["Zn", "4c", 0.3036, 0.25, 0.8374], ["Se", "4c", 0.163, 0.25, 0.6846], ["Se", "4c", 0.2877, 0.25, 0.4305]], "relaxed_in": "r²SCAN+rVV10", "starting_structure": "a calculated one from the Alexandria database"}, "ground_state": {"method": "r²SCAN+rVV10", "program": "dft", "energy_above_hull_meV_per_atom": 85, "magnetic_order": "none"}, "notes_on_the_results": {"notes": ["The remaining notes are on the crystal's structure and ground state.", "Another structure of this formula, one built by analogy in space group I-42d, lies 81 meV per atom below the crystal."]}, "run_times": {"this_property": ["r²SCAN+rVV10 single point with electric field gradients (16 atoms, 112 k-points): 16 s on 16 vCPUs (AMD EPYC)."]}}